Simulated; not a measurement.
{"formula": "GdH3", "space_group": "P-3c1", "property": "Bader charges", "method": {"name": "r²SCAN, with Bader's analysis of the density", "program": "our DFT code", "known_error": "In our tests on over 100 crystals, our DFT code's and VASP's mean charges of an element differed by 0.01 e in the median, and by about 0.3 e at most, in perchlorates, where our DFT code's match a calculation with all the electrons."}, "notes": ["A Bader charge is not an oxidation state: in a salt it's usually smaller, and in an alloy it also counts how the atoms share the space.", "Our own script averages the atoms' charges, and gives any maximum of the density on a bond between two like atoms of a non-metal or metalloid to those atoms.", "The remaining notes are on the crystal's structure and ground state.", "r²SCAN can choose the wrong magnetic order, or give one to a crystal that really has none."], "caution": "The crystal's structure or ground state is in some doubt; see the notes after the results.", "values": {"mean_charges_e": {"Gd": 1.87, "H": -0.62}, "mean_basin_volumes_Å3": {"Gd": 15.8, "H": 8.1}}, "structure": {"cell": {"a": 6.432, "c": 6.694}, "sites": [["Gd", "6f", 0.3366, 0, 0.25], ["H", "2a", 0, 0, 0.25], ["H", "4d", "1/3", "2/3", 0.1893], ["H", "12g", 0.0278, 0.3498, 0.908]], "relaxed_in": "r²SCAN", "starting_structure": "a measured one from the Crystallography Open Database"}, "ground_state": {"method": "r²SCAN", "program": "our DFT code", "energy_above_hull_meV_per_atom": 0, "magnetic_order": "antiferromagnetic", "kind_of_order_is_decided_in_this_method": false}, "notes_on_the_results": {"notes": ["The remaining notes are on the crystal's structure and ground state.", "The magnetic order is undecided, since the lowest states are too close to rank with confidence.", "In r²SCAN, a gap as narrow as this crystal's is often half the real one, or less."]}, "run_times": {"this_property": ["Our DFT code, r²SCAN single point with Bader charges (24 atoms, 180 k-points, spin-polarised): 30 s on 16 vCPUs (AMD EPYC)."]}}